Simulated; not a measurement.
{"formula": "SrMoO4", "space_group": "I4_1/a", "property": "the optical frequencies, with the atoms that move in each", "method": {"name": "lattice dynamics at Γ, starting from the crystal as relaxed in PBEsol", "program": "our DFT code", "run_in": "PBEsol", "as_run": ["Our DFT code calculated the vibrations at Γ by perturbation theory in PBEsol, for the relaxed crystal."], "in_general": "The harmonic frequencies at the zone centre of the primitive cell are calculated in the ground state's own method and magnetic order, for a metal or an insulator. They leave out the longitudinal shift, anharmonicity and the rest of the zone, so they can't show that a crystal is stable. Against 15 or more crystals' measurements, r²SCAN's and HSE06's highest frequency was typically 2 or 3% off, more if soft. Our DFT code gives the force constants, or VASP the forces on displaced atoms, from which our own scripts take them. The scripts impose the crystal's symmetry and the acoustic sum rule, and find the modes."}, "notes": ["Our DFT code calculated the vibrations at Γ by perturbation theory in PBEsol, for the relaxed crystal."], "structure": {"origin_choice": 2, "cell": {"a": 5.382, "c": 11.903}, "sites": [["Sr", "4a", 0, 0.25, 0.125], ["Mo", "4b", 0, 0.25, 0.625], ["O", "16f", 0.1397, 0.0128, 0.7072]], "relaxed_in": "PBEsol", "starting_structure": "a measured one from the Crystallography Open Database"}, "values": {"lowest_optical_vibration_at_Γ_in_cm⁻¹": 91, "highest_vibration_at_Γ_without_the_longitudinal_shift_in_cm⁻¹": 887}, "notes_on_the_results": {"notes": ["Optical vibrations at Γ in cm⁻¹, each with the element that has the largest share of its kinetic energy: 91 (65% Mo), 113 (×2, 59% Sr), 127 (×2, 78% O), 137 (×2, 38% Mo), 150 (63% Sr), 159 (87% Sr), 160 (×2, 44% Sr), 185 (100% O), 229 (100% O), 233 (×2, 88% O), 254 (86% O), 308 (×2, 85% O), 316 (100% O), 322 (99% O), 359 (95% O), 372 (×2, 92% O), 391 (97% O), 391 (100% O), 786 (82% O), 794 (×2, 79% O), 802 (×2, 78% O), 839 (78% O), 887 (100% O), 887 (100% O). In a polar crystal these are the transverse frequencies.", "Each element's frequency in cm⁻¹, if one of its atoms moved in every primitive cell, all in step, with the other atoms held, as a root mean square over sites and directions: Sr 132, Mo 395 and O 499. The root mean square of all the frequencies at Γ, with the three acoustic ones as zero, is 441 cm⁻¹."]}, "run_times": {"this_calculation": ["Our DFT code, PBEsol DFPT Γ-point phonons with their ground state (12 atoms, 75 k-points): 16 s on 16 vCPUs (AMD EPYC)."]}}